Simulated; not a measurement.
{"material": "bilayer TaPd₂Te₃", "family": "van der Waals bilayers", "design": {"layer": "TaPd2Te3"}, "joint": "bilayer TaPd₂Te₃", "method": "Two layers in vacuum, at 0 K, with their atoms and lattice relaxed in r²SCAN+rVV10 (PAW, 500 eV, and 700 eV for the lattice). They are also pressed up to 1.2 Å closer and relaxed again, and the lower minimum is kept. Stiffnesses are those between the layers' centres of mass, with each plane of atoms free to move as a whole, and that for shear is the mean of two directions. The parted layers keep the joint's lattice. Where a crystal has two unlike gaps that alternate, only one is calculated. Band gaps are found on a k-mesh, where any spin–orbit shift is r²SCAN's, and any shift to HSE06 is interpolated from a mesh that may be coarser. Energies and forces have no spin–orbit coupling or dipole correction. No other stacking, magnetic order or charge-density wave is sought.", "check_against_measurements": {"summary": "Against the shear modes of few-layer graphene, hBN and 18 stacks of chalcogenides, measured by Raman scattering or pump and probe, the mean shear stiffness was 38% off in a change between two of them, and it met the check's bar only without Bi₂Te₃ (Zhao et al., 2014), which had been set aside beforehand. It was too low in every case, and by 26 to 62% in the tellurides, among them MnBi₂Te₄ (Bartram et al., 2022), the only magnet or ternary, and one crystal's softer direction was threefold off (Froehlicher et al., 2017). Against breathing modes the normal stiffness was too low in 17 of 20 crystals, and most of its error is from Bi₂Te₃ and MnBi₂Te₄, whose measurements others contradict. The gap was 0.15 Å wider on average than 26 bulk crystals' (Crystallography Open Database), or 0.08 Å without the four whose outermost atoms are pnictogens. The work of separation missed its bar, and at 0.19 J/m² off in a change did no better than predicting none.", "properties": {"shear stiffness": {"bar": "met", "least_change_taken_as_resolved": "40%"}, "normal stiffness": {"bar": "missed, with an error in a change of 76% on all 20 crystals, against a bar of 28%, and 104% for predicting no change", "least_change_taken_as_resolved": "80%"}, "gap between the layers": {"bar": "missed, with an error in a change of 0.33 Å, against a bar of 0.15, and 0.64 for predicting no change", "least_change_taken_as_resolved": "0.35 Å"}}, "failed": {"work of separation": "an error in a change of 0.19 J/m², against a bar of 0.10 and 0.19 for predicting no change"}}, "start": "The layers began as they lie in a library's structure of the crystal, which a learned potential had relaxed. The library doesn't list that structure as measured. Their gap began at 3.31 Å. Once relaxed, they were pressed 1.2 Å closer and relaxed again, which led to the same energy, within 0.002 J/m².", "spins": "The calculation has no spin polarisation.", "k_mesh": [15, 5], "values": {"normal_stiffness_GPa_per_nm": 60.7, "breathing_mode_per_cm": 23.7, "breathing_mode_share_of_rigid_motion": 1.0, "shear_stiffness_GPa_per_nm": 19.5, "shear_modes_per_cm": [13.1, 13.8], "gap_between_outermost_nuclei_angstrom": 2.96, "nearest_atoms": "Te–Te", "nearest_distance_angstrom": 3.72, "work_of_separation_J_per_m2": 0.378, "rigid_pull_angstrom_and_J_per_m2": [[-0.3585, 0.0574], [-0.1785, 0.0121], [0.0015, 0.0], [0.1815, 0.009], [0.3615, 0.0304], [0.5415, 0.0583], [0.7215, 0.0888], [0.9015, 0.1194], [1.0815, 0.1484]], "one_layer_as_it_lies_in_the_joint": {"method": "r²SCAN+rVV10 without spin–orbit coupling", "band_gap_eV": 0}, "bilayer": {"method": "r²SCAN+rVV10 without spin–orbit coupling", "band_gap_eV": 0}}, "structure_before_relaxing": {"lattice_angstrom": [[3.7857, 0.0, 0.0], [0.0, 11.4903, 0.0], [0.0, 0.0, 25.92]], "symbols": ["Ta", "Te", "Te", "Pd", "Pd", "Te", "Pd", "Pd", "Te", "Ta", "Te", "Te", "Ta", "Te", "Te", "Pd", "Pd", "Te", "Pd", "Pd", "Te", "Ta", "Te", "Te"], "positions_angstrom": [[2.839, 5.065, 9.321], [0.946, 6.167, 11.241], [2.839, 2.87, 10.99], [0.946, 7.057, 8.355], [0.946, 2.788, 9.107], [0.946, 4.637, 7.203], [2.839, 7.795, 10.153], [2.839, 0.575, 9.401], [2.839, 8.686, 7.267], [0.946, 9.788, 9.187], [0.946, 0.493, 7.518], [2.839, 10.216, 11.305], [2.839, 1.702, 16.733], [0.946, 2.805, 18.653], [2.839, 10.998, 18.402], [0.946, 3.695, 15.767], [0.946, 10.915, 16.519], [0.946, 1.274, 14.615], [2.839, 4.433, 17.565], [2.839, 8.703, 16.813], [2.839, 5.323, 14.679], [0.946, 6.425, 16.599], [0.946, 8.62, 14.93], [2.839, 6.854, 18.717]], "layer": [0, 0, 0, 0, 0, 0, 0, 0, 0, 0, 0, 0, 1, 1, 1, 1, 1, 1, 1, 1, 1, 1, 1, 1]}, "structure": {"lattice_angstrom": [[3.7279, 0.0, 0.0], [0.0, 11.3562, 0.0], [0.0, 0.0, 25.92]], "symbols": ["Ta", "Te", "Te", "Pd", "Pd", "Te", "Pd", "Pd", "Te", "Ta", "Te", "Te", "Ta", "Te", "Te", "Pd", "Pd", "Te", "Pd", "Pd", "Te", "Ta", "Te", "Te"], "positions_angstrom": [[2.796, 5.085, 9.561], [0.932, 6.195, 11.436], [2.796, 2.897, 11.24], [0.932, 7.048, 8.58], [0.932, 2.825, 9.383], [0.932, 4.64, 7.455], [2.796, 7.808, 10.369], [2.796, 0.654, 9.549], [2.796, 8.641, 7.463], [0.932, 9.752, 9.359], [0.932, 0.585, 7.689], [2.796, 10.208, 11.479], [2.796, 1.604, 16.56], [0.932, 2.716, 18.455], [2.796, 10.771, 18.23], [0.932, 3.548, 15.549], [0.932, 10.703, 16.369], [0.932, 1.148, 14.439], [2.796, 4.308, 17.339], [2.796, 8.532, 16.535], [2.796, 5.161, 14.483], [0.932, 6.272, 16.358], [0.932, 8.459, 14.678], [2.796, 6.717, 18.463]], "layer": [0, 0, 0, 0, 0, 0, 0, 0, 0, 0, 0, 0, 1, 1, 1, 1, 1, 1, 1, 1, 1, 1, 1, 1]}, "run_times": ["r²SCAN+rVV10 relaxation of the lattice in the DFT code, 2 runs (24 atoms): 649 to 663 s each on 16 vCPUs (AMD EPYC, Intel Xeon).", "r²SCAN+rVV10 relaxation, 3 runs (12 to 24 atoms): 68 to 348 s each on 16 vCPUs (AMD EPYC, Intel Xeon).", "r²SCAN+rVV10 single points, 13 runs (24 atoms): 109 to 1,149 s each on 16 vCPUs (AMD EPYC, Intel Xeon).", "r²SCAN+rVV10 band edges, 2 runs (12 to 24 atoms): 43 to 81 s each on 16 vCPUs (AMD EPYC)."]}